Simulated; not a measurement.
{"property": "binding energies and charge levels of a defect pair", "host": "zinc-blende GaAs", "formula": "GaAs", "space_group": "F-43m", "defect": "Be on a site of Ga next to O on a site of As", "symbol": "Be_Ga–O_As", "method": "The defects' values and the gaps are calculated by DFT, and not measured. The main ones are the hybrid HSE06's, with r²SCAN's beside them where those were obtained. The program is the DFT code, a plane-wave PAW code, at 420 eV, with one mean-value k-point in each supercell. In every functional the cell is held at r²SCAN's lattice, and the host's sites and the distances between them are r²SCAN's. At each charge r²SCAN relaxed many starts in the small cell (sites, bonds made or broken, spins and random moves), and the best of those in the main cell. HSE06 then relaxed the best few at the charges that might be stable, with further starts where a carrier might settle on one atom. In the main cell the lowest states' energies add r²SCAN's change from that k-point to a 2×2×2 mesh. Charged cells have Kumagai and Oba's correction (Phys. Rev. B 89, 195205), by our own code, with the static permittivity. Band edges are the perfect crystal's in the same functional, a hybrid's from a coarse mesh plus r²SCAN's change to a fine one, and they aren't shifted to the measured gap. As a check of the size, r²SCAN's lowest structures were relaxed again in the large cell. There is no spin–orbit coupling, dispersion term or vibrational energy. Each run's spin is collinear and fixed. Open shells with no net spin were tried only on dangling bonds in a covalent crystal, or where some moments had turned over by themselves. Holes on separate anions were mostly tried only with parallel spins, so their net spin is undecided.", "known_error": "Against 60 measured levels of pairs, most of them in Si and none a deep one in an oxide, this method's HSE06 missed by 0.09 eV on average and by at most 0.42, so close levels or spins may be in the wrong order, and 14 of the 60 came out metastable or at or beyond a band's edge. Against 18 measured binding energies HSE06 missed by 0.21 eV on average and by at most 0.74, nearly always binding too strongly. Other functionals' values weren't checked against measurements. Levels in wide-gap oxides and nitrides are probably less sure, since they move with the share of exact exchange. The large cell moved about 95% of r²SCAN's levels and bindings by 0.09 eV or less, though it tends to move a layered host's further. Searching 61 defects again, with three times the random moves, found a lower state in HSE06 for 5 of them, by 0.2 to 0.5 eV, and at 7 of 183 stable charges.", "definitions": "The two parts are nearest neighbours of their kinds of site, and an interstitial lies beside its partner or on an atom beside it. A binding energy is the separate parts' energy less the pair's, so it's positive where they attract. At a fixed charge the parts share it in the cheapest way that their counted states allow, which may leave a hole (h⁺) or an electron (e⁻) to the crystal. At a given Fermi level each has its own stable charge, and electrons come and go at that level. A neutral defect is the lowest of its neutral state and its charged ones with their carriers given to the crystal, at the band's edge or self-trapped. Each charge has the lowest sites, shape and spin that were found for it, so a level may join states on unlike sites. Levels are thermodynamic. Stable charges, structures and unlabelled values are HSE06's. A level at or just beyond an edge is of a localised state, and may lie inside the real gap, above all where HSE06's is too narrow. Another functional's values are for the same charges, from its own valence band, and may lie outside its own gap. They're left out where no such state was obtained in it, or its lowest isn't counted. A state isn't counted if a carrier has over 30% of its weight spread on the far half of the atoms, so shallow, hydrogen-like levels are missing, and such a donor or acceptor shows as charged across the gap. Nor is one in which the host breaks down at an extreme charge, by joining its anions with more holes than the parts bring or by further atoms leaving their sites, though most that have a milder charge's shape do count, as do most pairs with v_O at +2. Such states weren't searched in full. A state's energy is its cell's less the perfect cell's, with its electrons exchanged at the valence band's top and no reservoir for its atoms. Its nearest atoms are in Å from its middle. An atom's moment is the spin in its share of the cell, which can be a neighbour's dangling bond's. A small v is a vacancy.", "notes_with_values_in_HSE06_unless_they_name_another_method": ["Some of these results are doubtful; see the notes after them."], "band_gap_eV": {"HSE06": 1.35, "r2SCAN": 0.96}, "binding_energies": {"at_fixed_charge": [{"reaction": "Be_Ga(-1) + O_As(+1) → Be_Ga–O_As(0)", "binding_eV": {"HSE06": 0.61, "r2SCAN": 0.63, "r2SCAN_in_the_large_cell": 0.63}}, {"reaction": "Be_Ga(-1) + O_As(-1) → Be_Ga–O_As(-2)", "binding_eV": {"HSE06": 0.19, "r2SCAN": 0.23, "r2SCAN_in_the_large_cell": 0.23}}], "by_fermi_level_in_HSE06": [{"fermi_level": "the valence band's top", "reaction": "Be_Ga(-1) + O_As(+1) → Be_Ga–O_As(0)", "binding_eV": {"HSE06": 0.61}}, {"fermi_level": "mid-gap", "reaction": "Be_Ga(-1) + O_As(+1) → Be_Ga–O_As(0)", "binding_eV": {"HSE06": 0.61}}, {"fermi_level": "the conduction band's bottom", "reaction": "Be_Ga(-1) + O_As(-1) → Be_Ga–O_As(-2)", "binding_eV": {"HSE06": 0.19}}], "between_neutral_defects_in_HSE06": {"binding_eV": {"HSE06": 1.66}, "with_their_carriers_in_the_crystal": ["Be_Ga(-1)"]}, "further_apart_in_r2SCAN": {"charge": 0, "about": "Some pairings beyond nearest neighbours, on the nearest pair's kinds of site, each relaxed once at its spin, with no search. A negative energy means that it's bound more strongly.", "pairings": [{"sites_apart_Å": 4.7, "energy_above_the_nearest_pair_eV": {"r2SCAN": 0.37}}]}}, "stable_charges_in_HSE06": [0, -2], "charge_transition_levels": [{"transition": "(0/-2)", "above_valence_band_eV": {"HSE06": 1.18, "r2SCAN": 0.93, "r2SCAN_in_the_large_cell": 0.92}, "below_conduction_band_in_HSE06_eV": 0.16}], "levels_of_metastable_charges_between": [{"transition": "(-1/-2)", "above_valence_band_eV": {"HSE06": 1.0, "r2SCAN": 0.79}, "below_conduction_band_in_HSE06_eV": 0.35}], "parts_alone": {"Be_Ga": {"stable_charges_in_HSE06": [-1], "charge_transition_levels": []}, "O_As": {"stable_charges_in_HSE06": [1, -1], "charge_transition_levels": [{"transition": "(+1/-1)", "above_valence_band_eV": {"HSE06": 0.97, "r2SCAN": 0.73, "r2SCAN_in_the_large_cell": 0.72}, "below_conduction_band_in_HSE06_eV": 0.38}], "levels_of_metastable_charges_between": [{"transition": "(+1/0)", "above_valence_band_eV": {"HSE06": 1.04, "r2SCAN": 0.76, "r2SCAN_in_the_large_cell": 0.76}, "below_conduction_band_in_HSE06_eV": 0.31}, {"transition": "(0/-1)", "above_valence_band_eV": {"HSE06": 0.9, "r2SCAN": 0.7, "r2SCAN_in_the_large_cell": 0.69}, "below_conduction_band_in_HSE06_eV": 0.44}]}}, "states": [{"method": "HSE06, with r²SCAN's change to the finer mesh in its energy", "charge": 2, "stable_for_fermi_levels_eV": null, "net_spin_μB": 0, "structure": "One Be lies 0.34 Å from a 4-fold site of Ga, with 1 O at 1.47 Å and 3 As at 2.22 to 2.81 Å. One O lies between the sites, with 1 Be at 1.47 Å and 1 As at 1.77 Å. A 4-fold site of As is empty, 2.73 Å from the Be and 2.41 Å from the O. Those two atoms are 1.47 Å apart.", "energy_eV": {"HSE06": 7983.644}, "of_which_Kumagai_Oba_correction_eV": 0.164}, {"method": "HSE06, with r²SCAN's change to the finer mesh in its energy", "charge": 0, "stable_for_fermi_levels_eV": [0.0, 1.18], "net_spin_μB": 0, "structure": "One O lies 0.55 Å from a 4-fold site of As, with 3 Ga at 1.99 to 2.00 Å. One Be lies 0.55 Å from a 4-fold site of Ga, with 3 As at 2.20 Å. Those two atoms are 3.56 Å apart.", "energy_eV": {"HSE06": 7982.642}, "of_which_Kumagai_Oba_correction_eV": 0, "nearest_atoms": ["O 1.03 -1.03 -1.03", "Be -1.03 1.03 1.03", "Ga 2.01 0.41 -2.01", "Ga -0.41 -2.00 -2.01", "Ga 2.01 -2.01 0.42", "As 0.60 2.07 2.07", "As -2.08 -0.61 2.07", "As -2.07 2.07 -0.61"], "next_state_found": {"method": "HSE06, with r²SCAN's change to the finer mesh in its energy", "higher_by_eV": {"HSE06": 0.11}, "net_spin_μB": 0, "structure": "One O lies 0.56 Å from a 4-fold site of As, with 1 Be at 1.63 Å and 2 Ga at 2.01 to 2.02 Å. One Be lies 0.62 Å from a 4-fold site of Ga, with 1 O at 1.63 Å and 3 As at 2.33 to 2.48 Å. Those two atoms are 1.63 Å apart."}}, {"method": "HSE06, with r²SCAN's change to the finer mesh in its energy", "charge": -1, "stable_for_fermi_levels_eV": null, "net_spin_μB": 1, "structure": "One O lies 0.67 Å from a 4-fold site of As, with 1 Be at 1.62 Å and 2 Ga at 2.00 Å. One Be lies 0.58 Å from a 4-fold site of Ga, with 1 O at 1.62 Å and 3 As at 2.32 to 2.47 Å. Those two atoms are 1.62 Å apart. Its largest moments, in μB, are 0.41 on Ga.", "energy_eV": {"HSE06": 7984.01}, "of_which_Kumagai_Oba_correction_eV": 0.162}, {"method": "HSE06, with r²SCAN's change to the finer mesh in its energy", "charge": -2, "stable_for_fermi_levels_eV": [1.18, 1.35], "net_spin_μB": 0, "structure": "One Ga lies between the sites, with 1 O at 2.05 Å, 2 Ga at 2.58 to 3.32 Å, 3 As at 2.60 to 3.10 Å and 1 Be at 3.12 Å. One O lies 0.85 Å from a 4-fold site of As, with 1 Be at 1.57 Å and 2 Ga at 1.92 to 2.05 Å. One Be lies 0.56 Å from a 4-fold site of Ga, with 1 O at 1.57 Å and 3 As at 2.28 to 2.58 Å. A 4-fold site of Ga is empty, 1.16 Å from the Ga, 2.73 Å from the O and 3.71 Å from the Be.", "energy_eV": {"HSE06": 7985.011}, "of_which_Kumagai_Oba_correction_eV": 0.492, "nearest_atoms": ["Ga 0.25 1.12 0.24", "O -0.11 -0.87 0.57", "Be -1.24 -1.56 -0.27", "Ga 0.95 -1.61 1.99", "As 2.32 -0.01 -1.77", "As -0.35 -2.89 -1.89", "As 2.35 2.61 0.87", "As -0.34 2.60 -1.82", "As -2.96 -2.82 0.78", "As -2.92 -0.24 -1.73", "Ga -1.52 1.50 2.08", "As 2.55 -3.00 0.80"]}], "search": {"charges_tried": [-4, -3, -2, -1, 0, 1, 2], "r2SCAN_relaxations_in_the_small_cell": 325, "r2SCAN_relaxations_in_the_main_cell": 38, "HSE06_relaxations": 9}, "host_crystal": {"lattice": "relaxed in r²SCAN", "primitive_cell_Å": ["2.8335 -2.8335 0.0000", "-2.8335 0.0000 -2.8333", "2.8335 2.8335 0.0000"], "atoms_Å": ["Ga 0.0000 0.0000 0.0000", "As 1.4167 -1.4167 -1.4167"], "static_permittivity_in_r2SCAN_xx_yy_zz": [13.6, 13.6, 13.6], "supercells": {"small": {"atoms": 64, "nearest_image_Å": 11.3}, "main": {"atoms": 216, "nearest_image_Å": 17.0, "matrix": [[3, 6, 3], [3, 0, 3], [3, 0, -3]], "k_point": [0.23, -0.23, -0.25]}, "large": {"atoms": 440, "nearest_image_Å": 23.7}}}, "notes_on_the_results": {"notes_with_values_in_HSE06_unless_they_name_another_method": ["Be_Ga–O_As(-2) has more of the host's atoms off their sites than at 0, so its further carriers may be held by the rearranged host as much as by the defect.", "O_As(-1) has more of the host's atoms off their sites than at +1, so its further carriers may be held by the rearranged host as much as by the defect."]}, "run_times": ["search of many r²SCAN relaxations, four at a time, in the small cell, 11 runs (64 atoms): 811 to 2,030 s each on 16 vCPUs (AMD EPYC).", "r²SCAN relaxation, in the main cell: 72 s on 32 vCPUs (AMD EPYC).", "r²SCAN relaxation, in the main cell, 39 runs: 6 to 22 s each on one H100.", "HSE06 band edges, in the primitive cell (2 atoms): 15 s on 32 vCPUs (AMD EPYC).", "r²SCAN band edges, in the primitive cell, 2 runs (2 atoms): 6 to 25 s each on 32 vCPUs (AMD EPYC).", "HSE06 relaxation, in the main cell, 10 runs: 16 to 73 s each on one H100.", "r²SCAN single point, in the main cell on 2×2×2 k-points: 273 s on 32 vCPUs (AMD EPYC).", "r²SCAN single point, in the main cell on 2×2×2 k-points, 19 runs: 10 to 20 s each on one H100.", "r²SCAN single point, in the main cell, 6 runs: 5 to 7 s each on one H100.", "r²SCAN relaxation, in the large cell, 3 runs: 14 to 19 s each on one H100."]}